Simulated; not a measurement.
{"formula": "AgInSe2", "space_group": "R-3m", "property": "effective masses", "method": {"name": "HSE06 with spin–orbit coupling and without phonons, as the bare bands' conductivity masses, averaged over each edge's carriers at 300 K", "program": "dft"}, "notes": ["Coordinates of k are in the reciprocal axes of the conventional cell.", "The remaining notes are on the crystal's structure and ground state.", "A real form can lie above another if it is made at high pressure or temperature. DFT can also misrank two forms, as r²SCAN puts rutile above anatase, and hcp Co above bcc.", "r²SCAN puts Cu's and Ag's filled d levels too high, so such a compound's gap is typically 0.6 to 1.1 eV too narrow, and can close."], "caution": "Some of these results are doubtful; see the notes after them.", "values": {"electron_mass_mₑ": 0.28, "electron_density_of_states_mass_mₑ": 0.87, "effective_density_of_conduction_states_at_300_K_per_cm3": 2e+19, "hole_mass_mₑ": 0.4, "hole_mass_in_the_lightest_direction_mₑ": 0.28, "hole_mass_in_the_heaviest_direction_mₑ": 0.52, "hole_density_of_states_mass_mₑ": 3.8, "effective_density_of_valence_states_at_300_K_per_cm3": 1.9e+20}, "structure": {"cell": {"a": 3.964, "c": 19.891}, "sites": [["Ag", "3a", 0, 0, 0], ["In", "3b", 0, 0, 0.5], ["Se", "6c", 0, 0, 0.2464]], "relaxed_in": "r²SCAN", "starting_structure": "a calculated one from the Materials Project"}, "ground_state": {"method": "r²SCAN", "program": "dft", "energy_above_hull_meV_per_atom": 66, "magnetic_order": "none"}, "notes_on_the_results": {"notes": ["Electrons at 300 K, from the DFT code's levels in HSE06, with spin–orbit coupling. The sums are on a k-mesh of 87,480 points, which is filled where there are carriers. HSE06's levels were found at 304 distinct points, and give a gap of 0.14 eV. The electrons lie in six valleys near k = (0, 0.47, 1.22).", "Over all their valleys, the conductivity mass is 0.28 mₑ in the ab plane and 0.28 along c, with a harmonic mean of 0.28. The density-of-states mass is 0.87 mₑ, and so the complexity factor is 5.5, which is that mass over the conductivity mass's harmonic mean in all three directions, both unrounded, to the power 3/2. Among the calculated states within 0.1 eV of the edge, the next band lies at least 3.23 eV higher at the same wavevector.", "The least direct gap is only 0.23 eV. Light masses often go nearly as that gap, and then share HSE06's error in it. Their mean at 300 K can be well above the mass at the edge itself.", "Holes at 300 K, from the DFT code's levels in HSE06, with spin–orbit coupling. The sums are on a k-mesh of 27,744 points, which is filled where there are carriers. HSE06's levels were found at 947 distinct points, and give a gap of 0.14 eV. The holes lie in twelve valleys near k = (0.19, 0.23, 0.08). Another maximum is 0.06 eV further from the gap, in one valley at Γ.", "Over all their valleys, the conductivity mass is 0.52 mₑ in the ab plane and 0.28 along c, with a harmonic mean of 0.40. The density-of-states mass is 3.80 mₑ, and so the complexity factor is 28.8, which is that mass over the conductivity mass's harmonic mean in all three directions, both unrounded, to the power 3/2. Among the calculated states within 0.1 eV of the edge and the valleys within 0.2 eV, the next band lies at least 0.18 eV lower at the same wavevector.", "HSE06 can misplace one valley against another by 0.1 eV. The assured values, the least that are left with any one moved that far, though none beyond 0.2 eV is moved towards the edge, are 1.62 mₑ for the density-of-states mass and 7.9 for the complexity factor. With such a move either way, of the farther valleys too, or with none, the conductivity mass is estimated at 0.28 to 0.34 mₑ in whichever direction is then lightest, and 0.45 to 0.52 in the heaviest.", "The remaining notes are on the crystal's structure and ground state.", "The crystal lies 66 meV per atom above another structure of this formula, a measured one (COD 1509409) in space group I-42d."], "on_the_method": {"known_error": "We have no test on so narrow a gap, and in our tests on 15 crystals without moments and with gaps over 1 eV, HSE06's electron masses were typically 10% from the measured ones, while holes' are less sure."}}, "run_times": {"this_property": ["HSE06 single point with band energies, 5 runs (4 atoms, 196 k-points): from 43 s (bands at 5 k-points) to 2.5 min (bands at 11 k-points) on 16 vCPUs, summing to 7.3 min.", "HSE06 single point (4 atoms, 196 k-points): 16 s on 16 vCPUs (AMD EPYC).", "r²SCAN single point with band energies, 2 runs (4 atoms, 64 k-points, bands at 109 k-points): 4 to 8 s each on 4 vCPUs.", "HSE06+SOC single point with band energies, 50 runs (4 atoms, 108 k-points): from 37 s (bands at 1 k-point) to 21 min (bands at 30 k-points) on 16 vCPUs, summing to 6.5 h.", "Together these used 106 vCPU-hours."]}}